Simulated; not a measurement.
{"formula": "CsPrW2O8", "space_group": "C2/c", "property": "relaxed structure and formation energy", "method": {"name": "r²SCAN", "program": "our DFT code", "known_error": "On compounds of trivalent lanthanides with 4f in the core in our tests, it missed measured volumes by 1.5% and five formation enthalpies by 0.1 eV per atom on average. Its competing phases and elements may have used any of our builds. Put on one zero, their energies agreed within 0.13 meV per atom in nine of ten, but about one magnetic run in fifty ended in another state."}, "notes": ["A learned potential took the relaxation's first steps, and DFT finished it. No distortion of lower symmetry was looked for, except any that an order of spins or orbitals brings, so the crystal may be unstable against one.", "The values with spin–orbit coupling rest on a further run, with no atom moved. All the others leave it out. In our tests on six compounds, our DFT code and VASP differed by 0.01 eV per atom on average in the coupling's effect on the formation energy.", "The hull is built from a list of measured and predicted phases of these elements, in the same method. Most of those were relaxed by a learned potential and then loosely by DFT, which in a few left the potential's cell as it was.", "A label such as O1 counts that element's sites, in the structure's order.", "The formation energy is relative to bcc Cs, double hcp Pr, bcc W and O₂ molecules.", "Pr is calculated as trivalent, with its 4f electrons held in the core, so their moment and levels are left out. Its PAW file is pslibrary's, regenerated with an added f projector that was set by agreement with VASP.", "Holding 4f in the core leaves false steps in formation energy from one lanthanide to the next. In our tests against measurement, and relative to La₂O₃, the sesquioxides in plain r²SCAN are bound too weakly by 0.4 eV for each Pr, 0.25 for Nd and 0.1 for Sm, and too strongly by up to 0.1 for Tb to Er and 0.2 for Tm. Gd's and Lu's, with 4f in the valence, are 0.15 and 0.2 too weak on that scale. The steps are smaller in alloys. The energy above the hull mostly cancels these steps. A frozen 4f shell overstates the lanthanides' contraction. In our r²SCAN tests against measured cells, insulators' volumes were typically 2% too large with Pr or Nd and 1 to 2% too small with Dy to Tm, against 0.5% too large with Y, La or Lu. Pr's filled 4f level can really lie above the anions' bands, and narrow the gap greatly. Pr₂O₃'s measured optical gap is 3.9 eV (quoted by Boust et al., arXiv:2110.00400), while in our test HSE06 gave 5.3 with Pr's 4f shell frozen.", "The gap in r²SCAN is usually too narrow, unless a real 4f level lies inside it.", "Its values with spin–orbit coupling are our DFT code's without it, plus the changes that VASP finds in r²SCAN, since our DFT code can't add it with our PAW files that hold 4f electrons in the core."], "caution": "Some of these results are doubtful; see the notes after them.", "values": {"formation_energy_eV_per_atom": -2.735, "energy_above_hull_meV_per_atom": 0, "band_gap_eV": 4.18, "gap_is_direct": false, "least_direct_gap_eV": 4.21, "density_g_per_cm3": 7.32, "volume_Å3_per_atom": 14.56, "magnetic_order_without_4f_moments": "none", "formation_energy_with_spin_orbit_eV_per_atom": -2.714, "band_gap_with_spin_orbit_eV": 4.13, "least_direct_gap_with_spin_orbit_eV": 4.15, "dimensions_of_bonding": 3, "is_polar": false, "nearest_neighbours_Å": {"W–O": 1.77, "Pr–O": 2.42, "Cs–O": 3.0}, "neighbours": {"Cs": "12 O at 3.00 to 3.41 Å [2 more O at 3.94 Å]", "Pr": "8 O at 2.42 to 2.75 Å", "W": "6 O (5 at 1.77 to 2.09 and 1 at 2.36 Å) [WO₆ octahedron, uneven bonds, angles 73 to 104°]", "O1": "2 W at 1.96 and 2.09 Å (107° apart), 1 Pr at 2.42 Å and 1 Cs at 3.18 Å", "O2": "1 W at 1.79 Å, 1 Pr at 2.43 Å and 2 Cs at 3.07 and 3.41 Å", "O3": "2 W at 1.77 and 2.36 Å (138° apart) and 2 Cs at 3.00 and 3.01 Å", "O4": "1 W at 1.84 Å, 2 Pr at 2.51 and 2.75 Å and 1 Cs at 3.20 Å"}, "shortest_distances_of_other_pairs_Å": {"W–W": 3.27, "Pr–W": 3.66, "Cs–W": 3.84, "Cs–Pr": 3.89}, "lowest_mixture_of_other_formulas": [{"formula": "Pr2W2O9", "space_group": "P2_1/c", "share_of_atoms": 0.542, "formation_energy_eV_per_atom": -2.98, "structure_is_from": "the Materials Project"}, {"formula": "Cs6W11O36", "space_group": "R-3c", "share_of_atoms": 0.276, "formation_energy_eV_per_atom": -2.405}, {"formula": "Cs2WO4", "space_group": "Pnma", "share_of_atoms": 0.182, "formation_energy_eV_per_atom": -2.377, "structure_is_from": "the Materials Project"}], "energy_above_that_mixture_meV_per_atom": -23}, "structure": {"cell": {"a": 10.906, "b": 10.855, "c": 7.741, "beta": 130.33}, "sites": [["Cs", "4e", 0, 0.1956, 0.25], ["Pr", "4e", 0, 0.7732, 0.25], ["W", "8f", 0.1895, 0.4974, 0.728], ["O", "8f", 0.0248, 0.3961, 0.975], ["O", "8f", 0.1374, 0.0733, 0.7006], ["O", "8f", 0.1835, 0.4344, 0.4302], ["O", "8f", 0.2343, 0.1554, 0.1409]], "relaxed_in": "r²SCAN", "before_relaxation": {"source": "a calculated one from the Alexandria database", "space_group": "C2/c", "cell": {"a": 11.132, "b": 11.085, "c": 7.645, "beta": 129.96}, "sites": [["Cs", "4e", 0, 0.2001, 0.25], ["Pr", "4e", 0, 0.7757, 0.25], ["W", "8f", 0.1902, 0.4946, 0.7162], ["O", "8f", 0.0192, 0.3941, 0.9698], ["O", "8f", 0.1411, 0.0833, 0.7011], ["O", "8f", 0.1838, 0.4407, 0.435], ["O", "8f", 0.2221, 0.1528, 0.1366]]}}, "notes_on_the_results": {"notes": ["Through its 8 O, Pr shares edges with 2 Pr and 2 W, and corners with 6 W. Through its 6 O, W shares edges with 1 Pr and 1 W, and corners with 3 Pr and 2 W (W–O–W 138°). That count leaves out Cs.", "Learned potentials relaxed some other structures of this formula and put them higher, and DFT didn't calculate them, so one may still be lower.", "No moments survive from a start with parallel spins.", "The band gap is indirect, from Γ to a point near k = (0, 0.49, 0). At their nearest, the two edges' k-points lie 0.29 Å⁻¹ apart. The least direct gap lies at a point near k = (0, 0.27, 0). Here k is in the reciprocal axes of the conventional cell.", "In VASP's r²SCAN, the gap with spin–orbit coupling is 4.13 eV, against 4.18 eV without it."]}, "run_times": {"relaxation_and_ground_state": ["The learned potential PET-OMat, first guess at the structure, which DFT may not use (24 atoms): 12 s on 4 vCPUs (AMD EPYC).", "Our DFT code, r²SCAN single point (24 atoms, 3×3×3 k-mesh, spin-polarised): 39 s on 4 vCPUs (Intel Xeon).", "Our DFT code, r²SCAN single point (24 atoms, 5×5×5 k-mesh): 24 s on 16 vCPUs (Intel Xeon).", "Our DFT code, r²SCAN relaxation (24 atoms, 3×3×3 k-mesh, 8 steps): 25 s on 16 vCPUs (Intel Xeon).", "Our DFT code, r²SCAN single point with band energies (24 atoms, 3×3×3 k-mesh, bands at 76 k-points): 16 s on 16 vCPUs (Intel Xeon).", "Our DFT code, r²SCAN single point with band energies (24 atoms, 3×3×3 k-mesh, bands at 15 k-points): 34 s on 4 vCPUs (Intel Xeon)."]}}